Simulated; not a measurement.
{"fragment": "Ru", "formula": "Ru", "covered_by": "Ru*, 14 in the cell, or 14.4 a nm²", "face": "CsCl-type RuSi(110)", "about": "Part of a network of reactions for the thermal atomic layer deposition of RuSi on itself. The slab was cut from the crystal at rev-vdW-DF2's lattice (a = 2.931 Å), and is 6.3 Å thick, with its lowest 50% of atoms held and Ru and Si outermost. In rev-vdW-DF2 it had the lowest surface energy of 8 endings of 5 low-index faces that aren't polar, each in its smallest cell, at chemical potentials midway between those of the film's equilibria with its two neighbouring solids. In rev-vdW-DF2's tests of this slab with Cl, CO and an adatom, a finer k-mesh than the energies' moved an energy of adsorption by up to 0.03 eV (1.5%), a wider cell (where the site was the same) by 0.02 eV (1.1%), and more held layers by 0.04 eV (2.2%), where the percentages are of those energies' mean size. The film is taken to be this form of the crystal, though it may grow in another, or be amorphous.", "method": "Plane-wave PAW DFT in our DFT code. rev-vdW-DF2 made the structures and vibrations, from starts that learned potentials proposed, and r²SCAN+rVV10, optB88-vdW and RPBE are single points on those structures. optB88-vdW is close kin to rev-vdW-DF2, so their agreement shows little. RPBE has no dispersion, so it binds large fragments too weakly, to the slab and to each other. A star marks what is adsorbed. Energies are electronic, with no zero-point energy unless they say so. PET-MAD ran with D3 dispersion. The slab is Ru32Si32, with its lowest 32 atoms held, in a cell of 0.97 nm² by 22.5 Å, with a dipole correction. Its k-mesh is 2×2 shifted for structures and 3×3 for energies, which are extrapolated from a Gaussian smearing of 0.2 eV. Each energy had a search for lower electronic states. rev-vdW-DF2's also tested for a magnet, and the other methods have spin only where it found one. But r²SCAN+rVV10, which favours magnets, was tried with spin on this layer in any case. In a bond or a structure the slab's atoms are marked (s) and the layer's (l), and z is from the slab's highest atom under the layer alone. Atoms count as bonded within 1.22 times the sum of their covalent radii plus 0.1 Å, and hollows of different stacking aren't told apart. Wavenumbers are with the slab held still, so by the reduced mass the stretch of a bond to one of its atoms is too low, by up to about half where that atom is much the lighter. The layer is held still too, so the stretch of a heavy atom's bond to one of its light atoms can be several times too low. The layer serves as the surface. Its atoms stay near their places in the lowest arrangement found in which all touch the slab, and none of the slab's moves by over about 1.8 Å. Each energy is taken against that layer alone. Whatever the equation names is added to the whole layer. Whether such a layer would form, or last at a process's temperature, isn't tested here.", "the_layer_alone_in_rev-vdW-DF2": {"copies_by_their_bonds": {"Ru to 2 Ru and 1 Si": 6, "Ru to 2 Ru and 2 Si": 5, "Ru to 1 Ru and 2 Si": 3}, "contacts_of_bonding_length_between_copies": {"Ru–Ru": 35}}, "known_errors": ["Against 9 binding energies of H, O and small molecules on Ru, Rh and Ir, derived from measurements, the mean absolute error was 0.33 eV (29% of the mean size) in rev-vdW-DF2, 0.49 (43%) in r²SCAN+rVV10, 0.33 (29%) in optB88-vdW and 0.29 (25%) in RPBE. In rev-vdW-DF2, all of them were too strong. RPBE's error is mostly that of NH₃ and two alkanes, which it binds too weakly or not at all. In rev-vdW-DF2, 7 differences between them of over 0.2 eV (0.61 on average) were 25% off, and 100% had the right sign. So rev-vdW-DF2 missed our pass mark (0.2 eV and 25%, with differences under 50% off and 85% right in sign). Trends between faces are barely tested. No measured case had a halogen, a precursor or a large ligand, or was on Mo or a compound.", "That check is of clean faces. Among spectators only two values were checked, water's binding among O on Ru and CO's barrier to burning among O on Rh (with 0.44 of a layer, against the measured 0.5), and the mean absolute error was 0.18 eV (20% of the mean size) in rev-vdW-DF2, 0.33 (37%) in r²SCAN+rVV10, 0.18 (21%) in optB88-vdW and 0.27 (30%) in RPBE. These are too few for a pass.", "A lower arrangement may exist. A fragment that is no step's reactant has seldom had such a start.", "Of 161 random states and tops on covered faces, a search twice as long from another seed found one lower by over 0.1 eV for 29 (18%), by 1.12 eV at most, and only a higher one for 25. It found one for 1 of the 2 that had none.", "In 14 random cases with no spin in the narrower cells, VASP's r²SCAN+rVV10 gave the saddles' heights over their two ends within 0.008 eV of this program's on average (1.0% of their mean size), and 0.04 eV at worst."], "search": "The learned potential PET-MAD relaxed 32 starts. Another learned potential relaxed the lowest again, with more starts. DFT relaxed 2 of the proposed structures.", "reaction": "Ru(solid) → Ru*", "its_energy_eV": {"covered": {"rev-vdW-DF2": -0.2, "r²SCAN+rVV10": -0.19, "optB88-vdW": -0.16, "RPBE": -0.11, "range": "0.09 eV, 55% of their mean size (0.04 eV without RPBE)", "signs": "agree"}, "clean": {"rev-vdW-DF2": 1.86, "r²SCAN+rVV10": 1.65, "optB88-vdW": 1.77, "RPBE": 1.63}}, "rise_from_the_clean_face_eV": {"rev-vdW-DF2": -2.06, "r²SCAN+rVV10": -1.84, "optB88-vdW": -1.93, "RPBE": -1.74, "range": "0.32 eV, 17% of their mean size (0.22 eV without RPBE)", "signs": "agree"}, "in_rev-vdW-DF2": {"bonded": "Ru to 7 Ru and 2 Si", "bonded_on_the_clean_face": "Ru to 2 Ru and 2 Si", "bonds_to_the_slab_Å": {"Ru1–Ru(l)": [2.49, 2.5, 2.53, 2.53, 2.82], "Ru1–Ru(s)": [2.55, 2.81], "Ru1–Si(s)": [2.87, 2.87]}, "bader_charge_e": -0.04, "work_function_eV": {"the_layer_alone": 5.28, "with_it": 5.37}, "wavenumbers_cm-1": "126 184 187", "structure_Å": "Ru1 0.00 0.00 2.04; Si(s) -1.46 1.58 0.14; Si(s) 1.98 -0.85 0.14; Ru(s) -0.71 -1.01 -0.19; Ru(s) 0.98 1.38 -0.20; Ru(l) 2.38 0.74 2.02; Ru(l) -2.51 0.20 1.79; Ru(l) 1.03 -2.30 1.79; Ru(l) -1.63 -2.30 2.07; Ru(l) -0.10 2.49 2.02"}, "doubts": ["Some of these results are doubtful; see the notes after them."], "notes_on_the_results": {"doubts": ["Ru* moves distant atoms of the slab or the layer by up to 0.65 Å, so its energy may include a change of the face itself.", "Ru* had the program's warning on its electronic state: changed order, unconfirmed state.", "The layer alone had the program's warning on its electronic state: changed order, unconfirmed state."]}, "run_times": ["a search for a fragment's layers with the learned potential PET-MAD (84 atoms): 1,444 s on 16 vCPUs (AMD EPYC).", "anneals by molecular dynamics, and relaxations with a learned potential, and not DFT (78 atoms): 127 s on one shared H100.", "relaxations with a learned potential, and not DFT, 2 runs (78 to 79 atoms): 2 to 6 s each on one shared H100.", "rev-vdW-DF2 relaxation of a slab in our DFT code, 7 runs (78 to 79 atoms): 76 to 280 s each on 16 vCPUs (AMD EPYC, Intel Xeon).", "rev-vdW-DF2 single point on a slab in our DFT code, with a search for lower electronic states, 3 runs (78 to 79 atoms): 22 to 462 s each on 16 vCPUs (AMD EPYC, Intel Xeon).", "a search for a fragment's poses with the learned potential PET-MAD (79 atoms): 98 s on 16 vCPUs (Intel Xeon).", "r²SCAN+rVV10 single point on a slab in our DFT code, with a search for lower electronic states, 4 runs (78 to 79 atoms): 131 to 1,228 s each on 16 vCPUs (AMD EPYC, Intel Xeon).", "optB88-vdW single point on a slab in our DFT code, with a search for lower electronic states, 2 runs (78 to 79 atoms): 47 to 80 s each on 16 vCPUs (AMD EPYC, Intel Xeon).", "RPBE single point on a slab in our DFT code, with a search for lower electronic states, 2 runs (78 to 79 atoms): 42 to 52 s each on 16 vCPUs (AMD EPYC).", "rev-vdW-DF2 force constants of an adsorbate by finite differences in our DFT code (79 atoms): 156 s on 16 vCPUs (Intel Xeon)."]}